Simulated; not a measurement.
{"formula": "WMnPt2", "space_group": "P4/mmm", "property": "plasma frequency and Fermi velocity", "method": {"name": "r²SCAN", "program": "The DFT code and BoltzTraP2 26.3.1", "known_error": "In our tests on 28 metals, its plasma frequencies missed the measured ones by 13% in the median and were mostly too high, most of all in the magnets Fe and FeSn, at 1.7 and 2.6 times the measured."}, "notes": ["BoltzTraP2 interpolated the bands from 1066 irreducible k-points. The sums over the Fermi surface are at 300 K, without spin–orbit coupling. The plasma frequency is Drude's, unscreened. All electrons are taken to have one mean free path λ, which isn't calculated. Correlations that make electrons heavier are left out.", "These are the figures of the magnetic order that is given, and can change much with that order.", "The remaining notes are on the crystal's structure and ground state.", "r²SCAN can give a metal moments that are too large, or that the real one lacks, and can choose the wrong order."], "values": {"plasma_frequency_eV": 4.34, "rms_fermi_velocity_1e5_m_per_s": 4.27, "resistivity_times_mean_free_path_1e-16_ohm_m2": 13.2, "lowest_plasma_frequency_eV": 3.31, "highest_plasma_frequency_eV": 4.78, "resistivity_times_mean_free_path_along_best_axis_1e-16_ohm_m2": 11.8, "resistivity_times_mean_free_path_along_worst_axis_1e-16_ohm_m2": 17.1}, "structure": {"cell": {"a": 2.759, "c": 7.872}, "sites": [["W", "1a", 0, 0, 0], ["Mn", "1b", 0, 0, 0.5], ["Pt", "2h", 0.5, 0.5, 0.2511]], "relaxed_in": "r²SCAN", "starting_structure": "a calculated one from the Alexandria database"}, "ground_state": {"method": "r²SCAN", "program": "dft", "energy_above_hull_meV_per_atom": 56, "magnetic_order": "antiferromagnetic"}, "notes_on_the_results": {"notes": ["The plasma frequency is 4.78 eV in the ab plane and 3.31 along c, with a root mean square of 4.34. On their own k-mesh, these sums have 0.59 states per eV and atom at the Fermi level.", "The resistivity times λ is 11.8 × 10⁻¹⁶ Ω m² in the ab plane and 17.1 along c, with a harmonic mean of 13.2."]}, "run_times": {"this_property": ["r²SCAN single point with band energies, 8 runs (8 atoms, 800 k-points, spin-polarised): from 10 s (bands at 161 k-points) to 26 s (bands at 320 k-points) on 16 vCPUs, summing to 2.4 min.", "BoltzTraP2, band interpolation and Boltzmann transport, 4 runs (8 atoms): from 8 s (14 bands, 65 irreducible k-points) to 18 s (14 bands, 1,066 irreducible k-points) on 4 vCPUs (AMD EPYC), summing to 48 s.", "Together these used 42 vCPU-minutes."]}}